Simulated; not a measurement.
{"formula": "LaRh2Sn", "space_group": "P6_3/mmc", "property": "relaxed structure and formation energy", "method": {"name": "r²SCAN", "program": "dft", "known_error": "On alloys and other crystals with few anions or none in our tests, it missed measured formation enthalpies by 0.05 eV per atom and volumes by 1.5% on average. Its competing phases and elements may have used any of our builds. Put on one zero, their energies agreed within 0.13 meV per atom in nine of ten, but about one magnetic run in fifty ended in another state."}, "notes": ["A learned potential took the relaxation's first steps, and DFT finished it. No distortion of lower symmetry was looked for, except any that an order of spins or orbitals brings, so the crystal may be unstable against one.", "The values with spin–orbit coupling rest on a further run, with no atom moved. All the others leave it out.", "The hull is built from a list of measured and predicted phases of these elements, in the same method. Most of those were relaxed by a learned potential and then loosely by DFT, which in a few left the potential's cell as it was.", "In our tests the cohesive energies of 22 transition metals missed by 0.4 eV per atom on average, and a compound carries its elements' errors in proportion.", "The states at the Fermi level are averaged over about 0.1 eV.", "The formation energy is relative to double hcp La, fcc Rh and grey Sn.", "r²SCAN puts grey tin, the reference for Sn, about 0.1 eV per atom too far below white tin, the metal (against the real difference in Mehl et al., arXiv:2010.07168). So a metal's formation energy can be about 0.1 eV too high for each Sn atom, as our fit to measured intermetallics also finds, with a wide scatter. That changes its energy above the hull only where elemental Sn is a competing phase."], "caution": "Some of these results are doubtful; see the notes after them.", "structure": {"cell": {"a": 4.511, "c": 9.599}, "sites": [["La", "2c", "1/3", "2/3", 0.25], ["Rh", "4f", "1/3", "2/3", 0.5708], ["Sn", "2a", 0, 0, 0]], "relaxed_in": "r²SCAN", "before_relaxation": {"source": "a calculated one from the Alexandria database", "space_group": "P6_3/mmc", "cell": {"a": 4.546, "c": 9.527}, "sites": [["La", "2c", "1/3", "2/3", 0.25], ["Rh", "4f", "1/3", "2/3", 0.5756], ["Sn", "2a", 0, 0, 0]]}}, "values": {"formation_energy_eV_per_atom": -0.759, "energy_above_hull_meV_per_atom": 39, "cohesive_energy_eV_per_atom": 5.28, "band_gap_eV": 0.0, "states_at_fermi_level_per_eV_per_atom": 0.56, "unenhanced_sommerfeld_coefficient_mJ_per_K2_per_mol_of_atoms": 1.33, "density_g_per_cm3": 9.1, "volume_Å3_per_atom": 21.14, "magnetic_order": "none", "formation_energy_with_spin_orbit_eV_per_atom": -0.759, "band_gap_with_spin_orbit_eV": 0.0, "states_at_fermi_level_with_spin_orbit_per_eV_per_atom": 0.56, "dimensions_of_bonding": 3, "is_polar": false, "nearest_neighbours_Å": {"Rh–Sn": 2.69, "La–Rh": 3.08}, "neighbours": {"La": "8 Rh (2 at 3.08 and 6 at 3.12 Å) and 6 Sn at 3.54 Å", "Rh": "3 Sn at 2.69 Å, 4 Rh (3 at 2.94 and 1 at 3.44 Å) and 4 La (1 at 3.08 and 3 at 3.12 Å)", "Sn": "6 Rh at 2.69 Å and 6 La at 3.54 Å [distorted icosahedron]"}, "lowest_mixture_of_other_formulas": [{"formula": "LaRh3Sn2", "space_group": "P6mm", "share_of_atoms": 0.5, "formation_energy_eV_per_atom": -0.762, "structure_is_by_analogy": true}, {"formula": "LaRh2", "space_group": "Fd-3m", "share_of_atoms": 0.25, "formation_energy_eV_per_atom": -0.731, "structure_is_from": "the Materials Project"}, {"formula": "LaRhSn", "space_group": "P-62m", "share_of_atoms": 0.25, "formation_energy_eV_per_atom": -0.937, "structure_is_from": "the Materials Project"}], "energy_above_that_mixture_meV_per_atom": 39}, "notes_on_the_results": {"notes": ["Learned potentials relaxed some other structures of this formula and put them higher, and DFT didn't calculate them, so one may still be lower.", "No lower state came from starting with parallel or opposed spins."]}, "run_times": {"relaxation_and_ground_state": ["The learned potential PET-MAD, first guess at the structure, which DFT may not use (8 atoms): 16 s on 4 vCPUs (AMD EPYC).", "r²SCAN single point, 9 runs (8 atoms): from 10 s (256 k-points, light settings) to 36 s (256 k-points, spin-polarised, light settings) on 4 vCPUs (Intel Xeon), summing to 2.5 min.", "r²SCAN single point, 2 runs (16 atoms, 128 k-points, spin-polarised, light settings): 8 to 16 s each on 16 vCPUs.", "r²SCAN relaxation (8 atoms, 324 k-points, 6 steps): 24 s on 4 vCPUs (Intel Xeon).", "r²SCAN single point with band energies (8 atoms, 324 k-points, bands at 128 k-points): 42 s on 4 vCPUs (Intel Xeon).", "r²SCAN single point with density of states (8 atoms, 147 k-points, 1,176-point k-mesh for the density of states): 13 s on 4 vCPUs (Intel Xeon).", "r²SCAN+SOC single point with density of states (8 atoms, 147 k-points, 1,176-point k-mesh for the density of states): 23 s on 16 vCPUs (Intel Xeon).", "Together these used 29 vCPU-minutes."]}}